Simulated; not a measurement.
{"formula": "Ba2CuPaS5", "space_group": "Cmc2_1", "property": "spin–orbit splittings at the band edges", "method": {"name": "r²SCAN with spin–orbit coupling", "program": "dft", "known_error": "In our tests on 11 semiconductors with no atom heavier than tellurium, r²SCAN's split-off energies were typically 5% under the measured ones (in Carrier and Wei, arXiv:cond-mat/0403409), while its gaps are usually too narrow, and its spin splittings have had only one test against measurement (Sakano et al., arXiv:1205.3005)."}, "notes": ["The bands, and so the gap, were made self-consistent with spin–orbit coupling, with no atom moved.", "Coordinates of k are in the reciprocal axes of the conventional cell.", "The remaining notes are on the crystal's structure and ground state.", "Few compounds of Pa have been made, so a missing competing phase is likelier than usual.", "r²SCAN+rVV10 puts Cu's and Ag's filled d levels too high, so such a compound's gap is typically 0.6 to 1.1 eV too narrow, and can close.", "With spin–orbit coupling a gap in r²SCAN+rVV10 is usually too narrow, so it needn't be nearer the real one than the gap without."], "caution": "Some of these results are doubtful; see the notes after them.", "values": {"r²SCAN_gap_without_the_coupling_eV": 0.67, "r²SCAN_gap_with_the_coupling_eV": 0.46, "valence_top_at": "zone-boundary point k = (0, 1, 0)", "conduction_bottom_at": "near k = (0.5, 0.5, 0.33)", "valence_spin_splitting_meV": 0, "valence_spin_splitting_coefficient_α_eV_Å": 0.06, "conduction_spin_splitting_meV": 2, "conduction_spin_splitting_coefficient_α_eV_Å": "under 0.05"}, "structure": {"cell": {"a": 4.11, "b": 17.408, "c": 12.829}, "sites": [["Ba", "4a", 0, 0.1128, 0], ["Ba", "4a", 0, 0.1161, 0.3563], ["Cu", "4a", 0, 0.4362, 0.2668], ["Pa", "4a", 0, 0.1908, 0.6721], ["S", "4a", 0, 0.0441, 0.6763], ["S", "4a", 0, 0.3018, 0.0339], ["S", "4a", 0, 0.3059, 0.312], ["S", "4a", 0, 0.3399, 0.677], ["S", "4a", 0, 0.5001, 0.421]], "relaxed_in": "r²SCAN+rVV10", "starting_structure": "a calculated one from the Alexandria database"}, "ground_state": {"method": "r²SCAN+rVV10", "program": "dft", "energy_above_hull_meV_per_atom": 0, "magnetic_order": "none"}, "notes_on_the_results": {"notes": ["In so narrow a gap the coupling may have inverted the bands, which this calculation doesn't check.", "r²SCAN's gap with the coupling, 0.46 eV, is well under HSE06's with spin–orbit coupling, 1.39, which can make the spin splittings many times too large.", "Without the coupling, neither edge is a threefold level that lies clear of the other bands, so no split-off energy is given.", "Spins at the valence edge: the band's two branches lie within 1 meV of each other. Near the zone-boundary point k = (0, 1, 0) they part by 2αk, with a linear coefficient α of 0.06 eV Å along [1 0 0] and next to nothing across it. The spins keep mostly to one axis, along [0 1 0]. Their component along it makes up 100% of their squared length, with each direction of k weighted by its splitting squared. Rashba's pattern makes up 50% of the spins' squared length, with the same weights.", "Spins at the conduction edge: the band's two branches lie 1.9 meV apart. The edge lies 0.082 Å⁻¹ from the zone-boundary point k = (0.5, 0.5, 0.5), where time reversal makes them meet, and under 1 meV lower than the band there. Near that point they have no splitting that is linear in k, or one with a coefficient under 0.05 eV Å. The fit gives about 0.012, which is too small to be resolved here."]}, "run_times": {"this_property": ["r²SCAN single point (18 atoms, 24 k-points): 22 s on 4 vCPUs (Intel Xeon).", "r²SCAN single point (18 atoms, 120 k-points): 15 s on 16 vCPUs (Intel Xeon).", "r²SCAN single point with band energies, 2 runs (18 atoms, 81 k-points): 24 s (bands at 87 k-points) and 25 s (bands at 43 k-points) on 16 vCPUs (Intel Xeon).", "r²SCAN+SOC single point with band energies (18 atoms, 40 k-points, with a search for the band edges over many further k-points): 1.8 min on 16 vCPUs (Intel Xeon).", "Together these used 47 vCPU-minutes."]}}